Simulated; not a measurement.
{"material": "GaN with Li on 12.5% of the cation sites and Nb on 12.5% of the cation sites, stress-free", "series": ["GaN with n Li on cation sites and n Nb on cation sites, in a cell of 48 formula units, stress-free: the number n changes", "GaN with 6 Li on cation sites and 6 X on cation sites, in a cell of 48 formula units, stress-free: the element X changes"], "method": "Plane-wave PAW DFT in our DFT code, with static nuclei, in a neutral periodic cell of 48 formula units, Ga36Li6Nb6N48. Structures were searched with the learned potential PET-MAD, which also proposed the steps, and relaxed on r²SCAN+rVV10's forces at the k-point (¼, ¼, ¼). Values in r²SCAN, PBEsol and LDA are each relaxed again in that functional, on its own lattice, and HSE06's are single points on the r²SCAN+rVV10 structures. Energies, gaps and charges are taken on four k-points that include Γ, after a search for lower electronic states, which also tries spin in the main method, and in the others if the gap is narrow. A gap is between the last filled and the first empty level there, a defect's included. The smooth cutoff is centred at 570 eV, or 510 eV in HSE06. The cell's size and c/a are free, and it keeps its hexagonal shape. The cations are in one fixed quasi-random arrangement. Coordinations are Hoppe's effective ones, with their weighted bond lengths. The dopants' and vacancies' sites aren't searched again in the reversed state, so it can differ in energy. Uniform reversal is a climbing elastic band on which the columns of atoms along c are held in step. The atoms are otherwise free. A barrier is its top over the starting state. That top wasn't tested for a second unstable direction, so a lower way may lie beside it. The polarisation is half the charge that a reversal moves along c, by Berry phases. Those phases, and the images' and the reversed state's energies, are at (¼, ¼, ¼). The steepest slope is the field along c at which the band's own path would run downhill throughout. Nothing is relaxed in a field, so it only estimates the intrinsic coercive field. Real films switch by nuclei and moving walls, at lower fields. The free path holds no atoms, and its barrier depends on the cell's size. It was searched with PET-MAD, on which its way between the saddles rests. The other methods have only the saddle that is highest in the main one.", "known_errors": ["The checks against measurements give mean differences, for r²SCAN+rVV10 unless another method is named. Our marks were set beforehand. A value's is in brackets, and changes between compositions or stresses have to be within 50% of their size, with 80% going the right way.", "The polarisation, against the remanent one of AlScN, AlBN, AlYN, AlGdN, GaScN and ZnMgO films: 7% off on 15 values (mark 10%); the changes are 37% off; 6 of 6 go the right way. This met our marks.", "The steepest slope of a uniform reversal's energy against its polarisation, in stress-free cells, against alloy films' coercive fields: 4.0 times as large on 9 values (mark 50%). This missed our marks. In clamped AlScN it's 6 times. Films switch by nuclei and moving walls.", "That slope's relative changes, against those of coercive fields: the changes are 39% off; 12 of 14 go the right way. This met our marks.", "Barriers have no measured values. Other dopants weren't checked, nor the effects of vacancies.", "VASP's r²SCAN+rVV10 differs by 1% on 6 barriers (of 228 meV per formula unit on average).", "In undoped crystals, on 24 barriers (of 409 meV per formula unit on average), the differences from the RPA are 3% for r²SCAN+rVV10, 4% for r²SCAN, 8% for PBEsol, 4% for LDA and 2% for HSE06.", "The free path is searched twice, the second time harder, and the lower sound one is kept. ", "Our DFT code warns that the Berry phases' mesh is coarse, but 2×2×4 k-points changed 7 polarisations by 0.2% at most.", "Another quasi-random arrangement of the dopants changed 12 uniform barriers by 4% on average, and 19 meV per formula unit at most."], "doubts": ["Some of these results are doubtful; see the notes after them."], "starting_state": {"r²SCAN+rVV10": {"a_A": 3.246, "c_A": 5.093, "c_over_a": 1.569, "mean_u": 0.3933, "least_and_most_buckling_of_a_column_A": [0.18, 0.67], "volume_per_cation_site_A3": 23.24, "by_element": {"Ga": {"coordination": 3.8, "bond_A": 1.939, "bader_charge_e": 1.65}, "Nb": {"coordination": 3.8, "bond_A": 1.957, "bader_charge_e": 2.37}, "Li": {"coordination": 3.7, "bond_A": 2.021, "bader_charge_e": 0.87}, "N": {"coordination": 3.8, "bond_A": 1.955, "bader_charge_e": -1.65}}}, "gap_eV": {"r²SCAN+rVV10": 0.39, "HSE06": 1.07}}, "uniform_reversal": {"by the layered hexagonal structure": {"motion": "Each buckled layer flattens, and buckles the other way.", "barrier_meV_per_formula_unit": {"r²SCAN+rVV10": 209.2, "r²SCAN": 216.2, "PBEsol": 194.5, "LDA": 200.3, "HSE06": 210.9}, "polarisation_uC_per_cm2": {"r²SCAN+rVV10": 116.7, "r²SCAN": 116.0, "PBEsol": 116.0, "LDA": 118.5}, "steepest_slope_as_a_field_there_and_back_MV_per_cm": {"r²SCAN+rVV10": [20.9, 20.0], "r²SCAN": [21.7, 20.6], "PBEsol": [19.6, 18.6], "LDA": [20.2, 19.0]}, "reversed_state's_energy_meV_per_formula_unit": {"r²SCAN+rVV10": -11.8, "r²SCAN": -11.9, "PBEsol": -10.6, "LDA": -12.1}, "r²SCAN+rVV10": {"anions'_mean_travel_against_the_cations_A": 1.136, "effective_charge_of_an_anion_over_that_travel_e": -2.98, "images": {"charge_switched_uC_per_cm2": [0.0, 6.0, 16.4, 33.4, 57.5, 85.1, 113.4, 161.6, 198.8, 218.7, 228.2, 231.4, 233.4], "energy_meV_per_formula_unit": [0.0, 10.9, 42.2, 90.3, 147.2, 192.9, 209.6, 162.9, 76.1, 20.1, 6.1, 6.3, -11.8], "largest_force_left_eV_per_A": 0.07}}, "top": {"r²SCAN+rVV10": {"a_A": 3.347, "c_A": 4.677, "c_over_a": 1.398, "mean_u": 0.503, "least_and_most_buckling_of_a_column_A": [-0.25, 0.23], "volume_per_cation_site_A3": 22.68, "by_element": {"Ga": {"coordination": 3.6, "bond_A": 1.951, "bader_charge_e": 1.68}, "Nb": {"coordination": 4.0, "bond_A": 1.966, "bader_charge_e": 2.37}, "Li": {"coordination": 3.8, "bond_A": 2.055, "bader_charge_e": 0.88}, "N": {"coordination": 3.7, "bond_A": 1.965, "bader_charge_e": -1.67}}}, "gap_eV": {"r²SCAN+rVV10": 0.37, "HSE06": 1.0}}}}, "lowest_free_path_found": {"search": "PET-MAD relaxed 10 paths, towards 1 reversed state. The one that was kept, by its r²SCAN+rVV10 top, began as the route by the layered hexagonal structure, taken by single columns. It has 14 high summits in PET-MAD, of which r²SCAN+rVV10 refined 1.", "barrier_meV_per_formula_unit": {"r²SCAN+rVV10": 68.1, "r²SCAN": 63.5, "PBEsol": 63.3, "LDA": 68.9, "HSE06": 60.8}, "PET-MAD": {"deepest_well_on_the_way_under_both_polar_states_meV_per_formula_unit": 5}, "r²SCAN+rVV10": {"barrier_eV_per_cell": 3.27, "barrier_over_the_lowest_uniform_one": 0.33, "columns_at_the_top": {"under a fifth of the way": 12, "on their way": 4, "over four fifths of the way": 8}}, "top": {"r²SCAN+rVV10": {"a_A": 3.26, "c_A": 5.146, "c_over_a": 1.579, "mean_u": 0.4878, "least_and_most_buckling_of_a_column_A": [-0.72, 0.66], "volume_per_cation_site_A3": 23.68, "by_element": {"Ga": {"coordination": 3.8, "bond_A": 1.938, "bader_charge_e": 1.66}, "Nb": {"coordination": 3.9, "bond_A": 1.953, "bader_charge_e": 2.38}, "Li": {"coordination": 3.6, "bond_A": 2.023, "bader_charge_e": 0.88}, "N": {"coordination": 3.8, "bond_A": 1.952, "bader_charge_e": -1.65}}}, "gap_eV": {"r²SCAN+rVV10": 0.44, "HSE06": 1.06}}}, "changes": {"from": "GaN, stress-free", "the barrier to uniform reversal by the layered hexagonal structure, in meV per formula unit": {"r²SCAN+rVV10": -281.0, "r²SCAN": -279.2, "PBEsol": -273.6, "LDA": -286.7, "HSE06": -278.8, "methods_agree_on_the_sign": "yes"}, "the barrier on the lowest free path found, in meV per formula unit": {"r²SCAN+rVV10": -58.1, "r²SCAN": -56.5, "PBEsol": -55.2, "LDA": -57.7, "HSE06": -55.6, "methods_agree_on_the_sign": "yes"}, "the polarisation that reverses by the layered hexagonal structure, in μC/cm²": {"r²SCAN+rVV10": -17.5, "r²SCAN": -17.5, "PBEsol": -17.7, "LDA": -18.1, "methods_agree_on_the_sign": "yes"}}, "r²SCAN+rVV10_structure_at_the_top_by_the_layered_hexagonal_structure": {"cell_A": [[10.04, 0.0, 0.0], [0.0, 11.593, 0.0], [0.0, 0.0, 9.354]], "fractional_positions": {"Ga": "0.0038 0.9987 0.9744; 0.1710 0.2432 0.9528; 0.0075 0.1640 0.2222; 0.1669 0.4077 0.2085; 0.9908 0.9970 0.4732; 0.1693 0.2444 0.4941; 0.0014 0.1633 0.7247; 0.1608 0.4137 0.7377; 0.9977 0.5014 0.9640; 0.9989 0.6689 0.2332; 0.1742 0.9281 0.2526; 0.9973 0.4975 0.4828; 0.1640 0.7513 0.4775; 0.9967 0.6680 0.7129; 0.1753 0.9277 0.6944; 0.3329 0.1642 0.2440; 0.4973 0.4095 0.2185; 0.5000 0.2477 0.4749; 0.3343 0.5018 0.9645; 0.5050 0.7501 0.9407; 0.4954 0.9294 0.1890; 0.5000 0.7616 0.5102; 0.4969 0.9285 0.7532; 0.8350 0.2445 0.9585; 0.6630 0.1622 0.2205; 0.6599 0.9930 0.4681; 0.8321 0.2429 0.4883; 0.6663 0.1600 0.7231; 0.8363 0.4134 0.7242; 0.6648 0.5000 0.9427; 0.8312 0.7516 0.9649; 0.8302 0.9261 0.2004; 0.6651 0.4972 0.5057; 0.8321 0.7573 0.4839; 0.6743 0.6707 0.7207; 0.8299 0.9247 0.7456", "Nb": "0.1658 0.7533 0.9441; 0.4998 0.2496 0.9403; 0.3325 0.6653 0.2211; 0.3306 0.4971 0.5104; 0.8349 0.4114 0.2225; 0.6673 0.6671 0.2306", "Li": "0.3320 0.0025 0.9639; 0.3437 0.0030 0.4859; 0.3358 0.1596 0.6976; 0.5029 0.4187 0.7286; 0.3363 0.6730 0.7138; 0.6674 0.9975 0.9781", "N": "0.0021 0.0000 0.2176; 0.1654 0.2495 0.2197; 0.9988 0.1647 0.4725; 0.1621 0.4170 0.4707; 0.0012 0.9998 0.7290; 0.1573 0.2537 0.7251; 0.0008 0.1665 0.9738; 0.1651 0.4206 0.9717; 0.0024 0.4991 0.2236; 0.1666 0.7507 0.2303; 0.9967 0.6637 0.4661; 0.1542 0.9118 0.4719; 0.9969 0.5021 0.7229; 0.1578 0.7524 0.7309; 0.9955 0.6651 0.9825; 0.1580 0.9051 0.9795; 0.3304 0.0037 0.2135; 0.5034 0.2501 0.2342; 0.3334 0.1775 0.4627; 0.5008 0.4214 0.4663; 0.3326 0.9962 0.7331; 0.5105 0.2515 0.7338; 0.3380 0.1818 0.9857; 0.5000 0.4243 0.9814; 0.3300 0.4973 0.2145; 0.5006 0.7477 0.2270; 0.3332 0.6659 0.4645; 0.5015 0.9108 0.4600; 0.3238 0.4995 0.7121; 0.5128 0.7499 0.7261; 0.3395 0.6664 0.9912; 0.5057 0.9044 0.9799; 0.6664 0.0007 0.2349; 0.8368 0.2488 0.2223; 0.6681 0.1672 0.4688; 0.8312 0.4141 0.4638; 0.6670 0.9994 0.7095; 0.8340 0.2501 0.7243; 0.6707 0.1714 0.9807; 0.8324 0.4165 0.9832; 0.6654 0.4957 0.2253; 0.8327 0.7527 0.2238; 0.6684 0.6625 0.4628; 0.8312 0.9158 0.4698; 0.6802 0.5056 0.7234; 0.8364 0.7533 0.7245; 0.6693 0.6612 0.9887; 0.8407 0.9125 0.9753"}}, "notes_on_the_results": {"doubts": ["The free path's top lies at 3.26 eV a cell in PET-MAD and 3.28 in r²SCAN+rVV10, where an atom has moved 0.64 Å from the path. So the search is a poor guide here, and it wasn't tested that this saddle still joins the two states."]}, "run_times": ["one route's r²SCAN+rVV10 relaxations and elastic bands in our DFT code, with starts and steps from PET-MAD (96 atoms): 1,267 s on 8 vCPUs (Intel Xeon).", "a search for paths with PET-MAD, and its r²SCAN+rVV10 saddles in our DFT code, 2 runs (96 atoms): 2,990 to 5,622 s each on 16 vCPUs (AMD EPYC, Intel Xeon).", "r²SCAN+rVV10 single points in our DFT code, with a search for lower electronic states and Bader charges (96 atoms): 1,838 s on 8 vCPUs (AMD EPYC).", "the phases, bands and saddle relaxed again in r²SCAN, in our DFT code, with steps from PET-MAD (96 atoms): 694 s on 8 vCPUs (AMD EPYC).", "r²SCAN single points in our DFT code, with a search for lower electronic states (96 atoms): 2,279 s on 8 vCPUs (Intel Xeon).", "the phases, bands and saddle relaxed again in PBEsol, in our DFT code, with steps from PET-MAD (96 atoms): 790 s on 8 vCPUs (Intel Xeon).", "PBEsol single points in our DFT code, with a search for lower electronic states (96 atoms): 985 s on 8 vCPUs (Intel Xeon).", "the phases, bands and saddle relaxed again in LDA, in our DFT code, with steps from PET-MAD (96 atoms): 585 s on 8 vCPUs (AMD EPYC).", "LDA single points in our DFT code, with a search for lower electronic states (96 atoms): 868 s on 8 vCPUs (Intel Xeon).", "HSE06 single points in our DFT code, with a search for lower electronic states (96 atoms): 147 s on one H100.", "r²SCAN+rVV10 single points in our DFT code, with a search for lower electronic states and Berry phases (96 atoms): 5,020 s on 8 vCPUs (Intel Xeon).", "r²SCAN single points in our DFT code, with a search for lower electronic states and Berry phases (96 atoms): 2,345 s on 8 vCPUs (Intel Xeon).", "PBEsol single points in our DFT code, with a search for lower electronic states and Berry phases (96 atoms): 576 s on 8 vCPUs (AMD EPYC).", "LDA single points in our DFT code, with a search for lower electronic states and Berry phases (96 atoms): 739 s on 8 vCPUs (AMD EPYC)."]}